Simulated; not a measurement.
{"formula": "Zr2CuSb3", "space_group": "P-4m2", "property": "band gap", "method": {"name": "HSE06, without phonons or spin–orbit coupling, but for the values that name the coupling", "program": "dft", "known_error": "In our tests HSE06 closed several narrow gaps, of up to 0.3 eV, and an optical one of 0.75 eV. A zero can also be false where the real crystal has a lower symmetry."}, "structure": {"cell": {"a": 3.926, "c": 8.633}, "sites": [["Zr", "2g", 0, 0.5, 0.2634], ["Cu", "1a", 0, 0, 0], ["Sb", "1b", 0.5, 0.5, 0], ["Sb", "2g", 0, 0.5, 0.6232]], "relaxed_in": "r²SCAN", "starting_structure": "a measured one from the Crystallography Open Database"}, "values": {"band_gap_eV": 0.0, "band_gap_with_spin_orbit_eV": 0.0}, "ground_state": {"method": "r²SCAN", "program": "dft", "energy_above_hull_meV_per_atom": 65, "band_gap_eV": 0.0, "band_gap_with_spin_orbit_eV": 0.0, "magnetic_order": "none"}, "notes_on_the_results": {"notes": ["When HSE06 is made self-consistent with spin–orbit coupling, there is still no gap."]}, "run_times": {"this_property": ["HSE06 single point with band energies (6 atoms, 128 k-points, bands at 5 k-points): 73 s on 16 vCPUs (AMD EPYC).", "r²SCAN+SOC single point with band energies (6 atoms, 196 k-points, with a search for the band edges): 1.9 min on 16 vCPUs (AMD EPYC).", "HSE06+SOC single point with band energies (6 atoms, 128 k-points, bands at 4 k-points): 8.6 min on 16 vCPUs (Intel Xeon).", "Together these used 3.1 vCPU-hours."]}}